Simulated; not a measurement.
{"formula": "LiMg4Os2H13", "space_group": "P6_3/mmc", "property": "point defect", "of": {"defect": "Li vacancy"}, "method": {"name": "HSE06 supercell at one k-point, with the atoms held where r²SCAN left them after a search in PBEsol, and corrected for its size", "program": "VASP 6.6.1, with our DFT code for the band gap and the permittivities, and pydefect 0.10.1 for the correction"}, "notes": ["Charges from +3 to −1 were calculated, in a supercell of 160 atoms whose images lie 9.4 Å apart. There, at one mean-value k-point, away from Γ, VASP relaxed 14 defect structures with PBEsol, and then, with r²SCAN, the best at each charge that the defect held. A relaxation stops, often at its first step in the second functional, once it is predicted to gain under 4 meV more in the first or 8 meV in the second, and that gain is counted. One that runs out of steps may have up to 50 meV left. The size correction (after Kumagai and Oba) uses a static permittivity of 8.5 to 18.9 by axis.", "Only the nearest neighbours are listed, so longer bonds may be left out.", "In such a compound of Os, HSE06's gap may be too wide as well as too narrow, and the levels' depths err with it.", "The remaining notes are on the crystal's structure and ground state.", "The gap in r²SCAN is typically 20 to 30% too narrow, by our tests.", "With spin–orbit coupling a gap in r²SCAN is usually too narrow, so it needn't be nearer the real one than the gap without."], "caution": "Some of these results are doubtful; see the notes after them.", "structure": {"cell": {"a": 4.696, "c": 18.359}, "sites": [["Li", "2c", "1/3", "2/3", 0.25], ["Mg", "4e", 0, 0, 0.1493], ["Mg", "4f", "1/3", "2/3", 0.5525], ["Os", "4f", "1/3", "2/3", 0.1046], ["H", "2b", 0, 0, 0.25], ["H", "12k", 0.1648, 0.3296, 0.0514], ["H", "12k", 0.4992, 0.9984, 0.1604]], "relaxed_in": "r²SCAN", "starting_structure": "a calculated one from the Materials Project"}, "values": {"host_band_gap_eV": 4.59, "stable_charges": null, "transition_levels": [{"charges": "+3/+1", "above_valence_band_eV": null, "below_conduction_band_eV": null}, {"charges": "+1/-1", "above_valence_band_eV": 1.96, "below_conduction_band_eV": 2.63}]}, "ground_state": {"method": "r²SCAN", "program": "our DFT code", "energy_above_hull_meV_per_atom": 0, "magnetic_order": "none"}, "notes_on_the_results": {"notes": ["VASP then ran HSE06 on six of the defect's structures and on the perfect cell, with the atoms held. Those are the states that were stable in r²SCAN or might become so, and the hybrid hasn't tested any other charge. The valence-band top is the perfect cell's highest level, moved by r²SCAN's step from its k-point to the true top, and the gap of 4.6 eV is HSE06's by our DFT code. These values leave out spin–orbit coupling, which narrows the ground state's gap by 0.13 eV.", "The study in r²SCAN has these doubts. At a charge of +3, but for the move of the valence-band top to HSE06's, holes are bound hardly more deeply than in the perfect crystal, if at all, and may lie on the host. So that charge isn't counted. Whether a charge more positive than +1 is stable isn't known, since that turns on an energy that this method can't give. The hybrid ran only on its structures, so a level beside a charge of +3 isn't settled here either.", "As the Fermi level rises through the gap, the defect's charge seems to go from +3 to +1, then −1. (+3/+1) isn't settled, and came out 1.43 eV above the valence-band top and 3.16 eV below the conduction-band bottom. It takes more than one electron at once (negative U), and there the charge +2 lies 0.30 eV higher. (+1/−1) lies 1.96 eV above the valence-band top and 2.63 eV below the conduction-band bottom. It takes more than one electron at once (negative U), and there the charge 0 lies 1.18 eV higher.", "Counting from the valence-band top, the study from r²SCAN's energies, in the same gap, has (+3/+1) at 1.55 eV; (+1/−1) at 1.96 eV. Not all of that study's levels are settled.", "At a charge of −1, its 6 nearest H (at first 2.13 Å away) move by under 0.05 Å on average. At a charge of +1, one H atom nearby moves 2.9 Å, and then has 1 Os at 1.67 Å and 1 H at 1.92 Å, while one other H atom moves 1.5 Å. At a charge of +3, one H atom nearby moves 2.8 Å, and then has 1 Os at 1.68 Å, while one other H atom moves 2.3 Å."], "on_the_method": {"known_error": "This sort of defect wasn't checked systematically, but donors' levels deeper than 0.1 eV were 0.3 eV from measured ones on average, and anion vacancies' 0.5 eV."}}, "run_times": {"this_property": ["Our DFT code, HSE06 single point with band energies (40 atoms, 16 k-points, bands at 1 k-point): 35 s on 16 vCPUs (AMD EPYC).", "Our DFT code, r²SCAN single point with band energies (40 atoms, 72 k-points, bands at 4 k-points): 14 s on 4 vCPUs (AMD EPYC).", "Our DFT code, r²SCAN DFPT Γ-point phonons, permittivity and Born charges with their ground state (40 atoms, 50 k-points, further k-points of its own for the field's response): 68 s on 16 vCPUs (AMD EPYC).", "pydefect, finite-size charge corrections, 28 runs: 2 to 8 s each on 4 vCPUs, summing to 1.7 min.", "Its runs, timed or not, include those on the perfect crystal, and the semilocal search for the defect's structures."]}}